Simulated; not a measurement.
{"formula": "LaAu4Ga", "space_group": "Cmcm", "property": "orbital make-up of the electronic states", "method": {"name": "r²SCAN, with Löwdin's projections of the states", "program": "our DFT code", "known_error": "In our tests on 61 crystals, our DFT code and VASP agreed within 0.05 eV on a centre and 1 point on a share nine times in ten, but another choice of orbitals often changes a share by 10 to 60% of itself, and typically moves a centre by 0.1 eV, or by 0.3 for an early metal's d and 0.7 for a metal's p."}, "notes": ["Our DFT code projects the states on free atoms' orbitals, made orthogonal by Löwdin's method, and our own script averages over energy, so counts and shares are approximate.", "A shell's centre is the mean energy of the middle 80% of its filled states, over all its element's atoms, and its marks are the means around their 10% and 90% points. Its count includes its share of the bonds, so a formally empty shell has one too.", "Energies are from the Fermi level, and states are counted down to −12 eV, or −17 for La 5d, Ga 4s and Ga 4p. A shell may have gaps between its marks, so its centre is a mean and needn't be a level. Weight in a distant band can pull a mark far out, and the centre too.", "Densities of states are of both spins, and are converged to about 5%, except beside narrow peaks and in dips. Those at the Fermi level are averaged over about 0.1 eV, so beside a steep edge they take in its tail.", "The rest of the states lies in shells that aren't named, such as most elements' outer s, or in no orbital, as between the atoms. Most metals' empty p shells aren't projected on, so their neighbours' counts and shares take in part of that weight.", "The d shell of La is wide enough to take in part of the neighbours' states, so its weight in the filled states and at the Fermi level can be too high.", "The f shell of La is empty in the free atom, so its count is mixed in from other states, and its weight in the filled states and at the Fermi level depends much on the projection.", "These states are calculated without spin–orbit coupling, which would split Au 5d."], "structure": {"cell": {"a": 4.345, "b": 16.395, "c": 6.918}, "sites": [["La", "4c", 0, 0.3841, 0.25], ["Au", "4a", 0, 0, 0], ["Au", "4c", 0, 0.5714, 0.25], ["Au", "8f", 0, 0.1726, 0.0507], ["Ga", "4c", 0, 0.7349, 0.25]], "relaxed_in": "r²SCAN", "starting_structure": "a calculated one from the Alexandria database"}, "values": {"filled_shells": {"La 5d": {"electrons_per_atom": 2.2, "centre_eV": -3.12, "lower_mark_eV": -6.5, "upper_mark_eV": -0.3}, "La 4f": {"electrons_per_atom": 0.2, "centre_eV": -2.6, "lower_mark_eV": -5.6, "upper_mark_eV": -0.2}, "Au 5d": {"electrons_per_atom": 9.6, "centre_eV": -4.63, "lower_mark_eV": -6.1, "upper_mark_eV": -3.1}, "Ga 4s": {"electrons_per_atom": 1.3, "centre_eV": -6.74, "lower_mark_eV": -9.2, "upper_mark_eV": -1.5}, "Ga 4p": {"electrons_per_atom": 2.4, "centre_eV": -3.51, "lower_mark_eV": -6.8, "upper_mark_eV": -0.4}}, "states_at_the_fermi_level_per_eV_per_atom": 0.42, "mean_states_per_eV_per_atom_in_ranges_from_the_fermi_level": {"−1.5 to 0 eV": 0.41, "−0.3 to 0 eV": 0.45, "0 to 0.3 eV": 0.39, "0 to 1.5 eV": 0.46}, "shares_at_the_fermi_level_percent": {"La 5d": 28, "Ga 4p": 24, "Au 5d": 14, "La 4f": 4, "Ga 4s": 3, "the rest": 27}, "states_at_the_fermi_level_per_eV_per_atom_of_its_element": {"La 5d": 0.71, "La 4f": 0.097, "Au 5d": 0.088, "Ga 4s": 0.075, "Ga 4p": 0.6}}, "ground_state": {"method": "r²SCAN", "program": "our DFT code", "energy_above_hull_meV_per_atom": 80, "magnetic_order": "none"}, "notes_on_the_results": {"notes": ["Within 1.5 eV of the Fermi level the density of states, per eV and atom and averaged over about 0.1 eV, is highest (0.61) at +0.80 eV. Within 1.5 eV of the Fermi level it is lowest (0.35) at −0.50 eV."]}, "run_times": {"this_property": ["Our DFT code, r²SCAN single point with density of states (12 atoms, 405 k-points, 2,560-point k-mesh for the density of states): 1.9 min on 16 vCPUs (Intel Xeon)."]}}